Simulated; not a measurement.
{"formula": "Gd2H2IBr3", "space_group": "P3m1", "property": "relaxed structure and formation energy", "method": {"name": "r²SCAN+rVV10", "program": "dft", "known_error": "On layered crystals in our tests, it missed measured formation enthalpies by 0.08 eV per atom and volumes by 1.9% on average. Its competing phases and elements may have used any of our builds. Put on one zero, their energies agreed within 0.13 meV per atom in nine of ten, but about one magnetic run in fifty ended in another state."}, "notes": ["A learned potential took the relaxation's first steps, and DFT finished it. No distortion of lower symmetry was looked for, except any that an order of spins or orbitals brings, so the crystal may be unstable against one.", "The values with spin–orbit coupling rest on a further run, with no atom moved and the spins started along c. All the others leave it out.", "The hull is built from a list of measured and predicted phases of these elements, in the same method. Most of those were relaxed by a learned potential and then loosely by DFT, which in a few left the potential's cell as it was.", "The formation energy leaves out zero-point energy, which matters with so much hydrogen.", "A label such as Gd1 counts that element's sites, in the structure's order.", "Our list of phases has no other structure of this formula, so none was compared.", "Its gap is called direct or indirect in the zone of the magnetic cell, which is twice as large as the crystal's primitive cell and folds its bands.", "The gap of a halide in r²SCAN+rVV10 is typically 25 to 35% too narrow, by our tests.", "With spin–orbit coupling a gap in r²SCAN+rVV10 is usually too narrow, so it needn't be nearer the real one than the gap without.", "r²SCAN+rVV10 can choose the wrong magnetic order, or give one to a crystal that really has none."], "values": {"formation_energy_eV_per_atom": -1.646, "energy_above_hull_meV_per_atom": 4, "cohesive_energy_eV_per_atom": 4.04, "band_gap_eV": 2.81, "gap_is_direct": false, "least_direct_gap_eV": 2.86, "density_g_per_cm3": 5.99, "volume_Å3_per_atom": 23.68, "magnetic_order": "antiferromagnetic", "kind_of_order_is_decided_in_this_method": true, "net_moment_μB_per_formula_unit": 0.0, "formation_energy_with_spin_orbit_eV_per_atom": -1.641, "band_gap_with_spin_orbit_eV": 2.35, "dimensions_of_bonding": 2, "is_polar": true, "nearest_neighbours_Å": {"Gd–H": 2.25, "Gd–Br": 2.95, "H–I": 3.1}, "neighbours": {"Gd1": "3 H at 2.26 Å, 3 Br at 2.95 Å and 3 I at 3.13 Å", "Gd2": "3 H at 2.25 Å and 6 Br at 2.95 Å", "H1 and H2": "3 Gd at 2.25 to 2.26 Å", "I": "3 H at 3.10 Å and 3 Gd at 3.13 Å", "Br1, Br2 and Br3": "3 Gd at 2.95 Å"}, "shortest_distances_of_other_pairs_Å": {"Gd–Gd": 3.91}, "lowest_mixture_of_other_formulas": [{"formula": "GdHBr2", "space_group": "P6_3/mmc", "share_of_atoms": 0.75, "formation_energy_eV_per_atom": -1.738, "structure_is_by_analogy": true}, {"formula": "GdHI2", "space_group": "P6_3/mmc", "share_of_atoms": 0.25, "formation_energy_eV_per_atom": -1.388, "structure_is_from": "OQMD"}], "energy_above_that_mixture_meV_per_atom": 4}, "structure": {"cell": {"a": 3.906, "c": 14.34}, "sites": [["Gd", "1a", 0, 0, 0], ["Gd", "1a", 0, 0, 0.4834], ["H", "1b", "1/3", "2/3", 0.4836], ["H", "1c", "2/3", "1/3", 0.9974], ["I", "1b", "1/3", "2/3", 0.8489], ["Br", "1b", "1/3", "2/3", 0.1322], ["Br", "1c", "2/3", "1/3", 0.3508], ["Br", "1c", "2/3", "1/3", 0.6164]], "relaxed_in": "r²SCAN+rVV10", "before_relaxation": {"source": "a calculated one from the Open Quantum Materials Database", "space_group": "P3m1", "cell": {"a": 3.915, "c": 15.082}, "sites": [["Gd", "1a", 0, 0, 0], ["Gd", "1a", 0, 0, 0.4941], ["H", "1b", "1/3", "2/3", 0.4945], ["H", "1c", "2/3", "1/3", 0.9962], ["I", "1b", "1/3", "2/3", 0.8566], ["Br", "1b", "1/3", "2/3", 0.1263], ["Br", "1c", "2/3", "1/3", 0.3678], ["Br", "1c", "2/3", "1/3", 0.6208]]}}, "notes_on_the_results": {"notes": ["Through its 3 H, 3 I and 3 Br, Gd1 shares faces with 6 Gd. Through its 3 H and 6 Br, Gd2 shares faces with 6 Gd.", "The strongest bonds, judged by their lengths, form layers, and the shortest contact between those is Br–Br at 3.86 Å.", "The formation energy is relative to ferromagnetic hcp Gd, H₂ molecules, solid I₂ and solid Br₂."]}, "run_times": {"relaxation_and_ground_state": ["The learned potential PET-OMat, first guess at the structure, which DFT may not use (8 atoms): 9 s on 4 vCPUs (AMD EPYC).", "r²SCAN+rVV10 single point, 6 runs (spin-polarised): from 12 s (8 atoms, 72 k-points, light settings) to 23 s (16 atoms, 36 k-points, light settings) on 4 vCPUs (Intel Xeon), summing to 1.7 min.", "r²SCAN+rVV10 single point, 6 runs (spin-polarised, light settings): from 6 s (16 atoms, 36 k-points) to 31 s (32 atoms, 24 k-points) on 16 vCPUs (Intel Xeon), summing to 88 s.", "r²SCAN+rVV10 relaxation, 8 runs (spin-polarised): from 6 s (8 atoms, 225 k-points, 2 steps) to 76 s (32 atoms, 72 k-points, 2 steps) on 16 vCPUs (Intel Xeon), summing to 3.5 min.", "r²SCAN+rVV10 single point with band energies, 4 runs (16 atoms, spin-polarised): from 13 s (16 k-points, bands at 14 k-points) to 51 s (144 k-points, bands at 12 k-points) on 16 vCPUs (Intel Xeon), summing to 2.2 min.", "r²SCAN+rVV10+SOC single point with band energies, 2 runs (16 atoms, 16 k-points): 28 s (bands at 14 k-points) and 32 s (with a search for the band edges over many further k-points) on 16 vCPUs (Intel Xeon).", "Together these used 2.3 vCPU-hours."]}}